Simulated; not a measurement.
{"formula": "Cs3ScV2O8", "space_group": "P-3m1", "property": "spin–orbit splittings at the band edges", "method": {"name": "r²SCAN with spin–orbit coupling", "program": "dft", "known_error": "In our tests on 11 semiconductors with no atom heavier than tellurium, r²SCAN's split-off energies were typically 5% under the measured ones (in Carrier and Wei, arXiv:cond-mat/0403409), while its gaps are usually too narrow, and its spin splittings have had only one test against measurement (Sakano et al., arXiv:1205.3005)."}, "notes": ["The bands, and so the gap, were made self-consistent with spin–orbit coupling, with no atom moved.", "The crystal has an inversion, which with time reversal keeps every level twofold, so no band's spins are split.", "Coordinates of k are in the reciprocal axes of the conventional cell.", "The remaining notes are on the crystal's structure and ground state.", "In a chromate or an alkali metal's vanadate, the gap in r²SCAN can be too wide, as four were by 15 to 23% in our tests."], "values": {"r²SCAN_gap_without_the_coupling_eV": 3.54, "r²SCAN_gap_with_the_coupling_eV": 3.53, "valence_top_at": "near k = (0.29, 0, 0.29)", "conduction_bottom_at": "Γ", "valence_spin_splitting_meV": 0, "valence_spin_splitting_coefficient_α_eV_Å": 0, "conduction_spin_splitting_meV": 0, "conduction_spin_splitting_coefficient_α_eV_Å": 0}, "structure": {"cell": {"a": 5.914, "c": 8.339}, "sites": [["Cs", "1a", 0, 0, 0], ["Cs", "2d", "1/3", "2/3", 0.2577], ["Sc", "1b", 0, 0, 0.5], ["V", "2d", "1/3", "2/3", 0.7058], ["O", "2d", "1/3", "2/3", 0.9055], ["O", "6i", 0.1721, 0.8279, 0.6426]], "relaxed_in": "r²SCAN", "starting_structure": "a calculated one, made by putting other elements into a structure from the Materials Project or the Crystallography Open Database and relaxing it with the learned potential PET-OMat"}, "ground_state": {"method": "r²SCAN", "program": "dft", "energy_above_hull_meV_per_atom": 0, "magnetic_order": "none"}, "notes_on_the_results": {"notes": ["Without the coupling, neither edge is a threefold level that lies clear of the other bands, so no split-off energy is given."]}, "run_times": {"this_property": ["r²SCAN+SOC single point with band energies (14 atoms, 36 k-points, with a search for the band edges over many further k-points): 9 s on 16 vCPUs (Intel Xeon)."]}}